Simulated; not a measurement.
{"formula": "BaLa5Sn3", "space_group": "P6_3/mcm", "property": "a calculation that gave no result", "of": {"calculation": "magnetocrystalline anisotropy", "settings": {"functional": "r2SCAN", "self-consistent": false}}, "method": {"name": "magnetocrystalline anisotropy, for the crystal as relaxed in r²SCAN", "program": "dft"}, "notes": ["The remaining notes are on the crystal's structure and ground state.", "r²SCAN can give a metal moments that are too large, or that the real one lacks, and can choose the wrong order."], "structure": {"cell": {"a": 9.949, "c": 7.034}, "sites": [["Ba", "2b", 0, 0, 0], ["La", "4d", "1/3", "2/3", 0], ["La", "6g", 0.3378, 0, 0.25], ["Sn", "6g", 0.6631, 0, 0.25]], "relaxed_in": "r²SCAN", "starting_structure": "a calculated one from the Alexandria database"}, "ground_state": {"method": "r²SCAN", "program": "dft", "energy_above_hull_meV_per_atom": 40, "magnetic_order": "ferromagnetic"}, "notes_on_the_results": {"notes": ["The anisotropy is not settled, since the spins' response to spin–orbit coupling could not be solved."]}, "run_times": {"this_calculation": ["r²SCAN single point with force-theorem magnetic anisotropy, stopped by an error (18 atoms, 96 k-points, spin-polarised): 99 s on 16 vCPUs (AMD EPYC)."]}}